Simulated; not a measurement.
{"film": "amorphous InGaZnO₄", "defect": "one N in place of an O", "series": "N atoms in place of O in amorphous InGaZnO₄, from site to site", "method": "Plane-wave PAW DFT in our DFT code, at the one k-point (¼, ¼, ¼) and at the film's own fixed lattice. r²SCAN found the structures, with the middle of a smooth cutoff at 330 eV in the searches and then at 540 eV. HSE06, DD-PBE0 and HISS are single points at those structures, at 510 eV. DD-PBE0 has 1/ε∞ = 0.276 of exact exchange, by the film's calculated ε∞, and HISS is a double range-separated hybrid. An even number of electrons was relaxed without spin, and then tested for a lower magnetic state in r²SCAN, but not in the hybrids. \"HSE06, relaxed\" is no single point, but has each structure converged again in HSE06. At each charge DFT relaxed starting structures about the site. Where a first round of those gave a form of the wanted sort, with an even number of electrons, a learned potential proposed more. The lowest form of that sort was taken, which needn't be the lowest in the cell. Where hops were searched, it then settled, step by step, into any lower minimum that it reaches with its charge kept, either over less than 0.2 eV or, if that minimum is no hop away, by a way no higher than its lowest hop. The film wasn't annealed about it. At −1 it's the ion N³⁻ at the chosen O's site, or within 2.5 Å of it. At 0 that N has one hole, and at +1 it's bonded to a neighbouring O, wherever the two then lie. A lone N with two holes, or one that is bonded to several O, wasn't searched. A single hole counts as trapped if two atoms have at least 0.45 of its spin in r²SCAN, by Hirshfeld's moments. r²SCAN tends to spread a hole, and to distort the film too little about it. It may find none where a hybrid would, and the hybrids' single points may bind one too weakly. That, or a missed form, would make the correlation energy U too low. A formation energy has the Fermi level at the same method's conduction edge, counts N from ½N₂ and O from ½O₂ at rest, and has Kumagai and Oba's correction for a charge's images. A level (q/q′) is the Fermi level at which those charges' lowest forms tie. Unless they say otherwise, levels are counted from the same method's conduction edge in the perfect cell, with its atoms at rest, so a positive one is in the band. The valence edge is that cell's highest filled level, and a level under it means that the holes would rather be in the band. Two charges' forms may lie at different places, and what is calculated from both then includes the energy of that move. The edges are from a 2×2×2 mesh through Γ. Electrons that spread over more than a quarter of the atoms are the band's, and give no value. Atoms' charges and spins, lengths and harmonic wavenumbers are r²SCAN's, the last with all but the defect's own atoms held. A free energy adds the ideal gases, those atoms' modes and an O₂'s spin states, less the chosen O's three modes for each O of the film that those atoms include or replace, and no other change in the film's vibrations or edges. To see whether the glass itself had relaxed, each of r²SCAN's forms was undone and relaxed, which can miss a gain. A form one hop away wasn't, and may include one. It's the end of a hop that was recorded, and others may end lower. In, Ga and Zn count as bonded to O, F or N within 2.65, 2.35 and 2.5 Å, and to Cl within 0.35 more. Two anions are bonded within 2.1 Å, or 2.3 with Cl. A metal's count of O leaves out an added O₂. Its bond to O is broken or made if it passes that length by 0.15 Å on both sides. Coordinates are in Å from the middle of the defect's anions, or from the O that has most of a lone hole, as are a form's distances to the chosen site and to other forms. The film's change leaves out any atom that is added or taken out, with its bonds.", "film's_making": "The film is modelled by 8 cubic, periodic and stoichiometric cells of 168 atoms, with no surface and no hydrogen of their own. A learned potential cooled each from a melt, at 10 K/ps from 1,900 to 700 K, at no pressure. r²SCAN relaxed the cells to zero pressure, though a cube keeps a shear stress of about 1 GPa, and aged them: it put a vacancy (neutral, and +2) or a proton at each O, or a hydride beside each metal atom, relaxed, undid that and relaxed again, and kept any form that was over 0.04 eV lower with no O–O or metal–metal bond. A wider search can still find lower ones. A sputtered or ALD film isn't made so, and its structure may differ.", "known_errors": "At 30 sites of ten such defects in three compositions, r²SCAN's search was repeated with up to twice the starts and other random shakes. Of their 55 forms, 51 kept their energy within 0.05 eV. The other four differed by 0.3 to 0.5 eV (20 to 35% of r²SCAN's mean gap), two each way, so a search can miss a lower form. In cells four times as large, relaxed again in r²SCAN at the lower cutoff and with no new search, 55 formation energies moved by 0.13 eV, and 39 levels by 0.12 (root mean squares; both about 9% of that gap). Those of charged added O, of two holes and of two trapped electrons moved by up to 0.5. At the same structures, 16 r²SCAN levels differed in VASP by 0.04 eV, and 47 formation energies by 0.08 (root mean squares; 3 and 6% of that gap). From each method's conduction edge, 27 two-electron levels of added O, and of N, F or Cl in an O's place, lay on average 0.60 eV higher in r²SCAN than in the RPA with G₀W₀'s edge, and 0.42 higher in HSE06 (20 and 14% of G₀W₀'s gap). DD-PBE0's and HISS's differed from the RPA's by 2 and 4% of it (root mean squares).", "lab_check": "No energy or level of this defect in an amorphous film was compared with a measurement, so those and their trends with composition are unchecked. In crystals, the enthalpies of making Zn₃N₂, GaN and InN from their metals' oxides and N₂, with O₂ given off, were compared with measured ones, at 298 K and with r²SCAN's harmonic modes. HSE06's were 8% too low (0.39 eV for each N; a root mean square), which misses our bar of 0.2 eV, DD-PBE0's 8%, r²SCAN's 6% and HISS's 3%. HSE06's changes between metals were off by 22% of the measured changes, within our bar of 50%. In crystalline ZnO, the (0/−1) level's depth under the conduction edge was compared with a measured optical threshold. HSE06's was 45% too shallow (0.95 eV), which misses our bar of 0.3 eV, r²SCAN's 72%, DD-PBE0's 30% and HISS's 27%, though a threshold can overstate a level's depth. There HSE06 puts most of the neutral form's hole on N, as is observed. The level's change between oxides is unchecked. HSE06's gap of amorphous InGaZnO₄ is 21% under measured ones, and DD-PBE0's and HISS's are 8 to 9% over.", "cell": {"atoms": "In24 Ga24 Zn24 O96", "side_Å": 12.85, "film's_density_g/cm³": 5.84}, "site": "cell 7, site 114 (InGa2Zn), an O that was chosen at random, apart from its cell's others", "that_O_in_the_perfect_film": {"its_metals_(and_how_many_O_each_has)": "Ga at 1.88 Å (4 O), Zn at 2.06 Å (6 O), Ga at 2.15 Å (5 O), In at 2.18 Å (5 O)", "Bader_charge_e": -1.29, "electron's_potential_energy_over_the_mean_at_O_eV": -0.35, "atoms_within_3.5_Å_of_it_xyz": "O 0.00 0.00 0.00; Ga -0.52 -1.25 -1.30; Zn 1.11 1.23 -1.22; Ga -1.86 0.95 -0.48; In 0.38 -0.17 2.14; O -0.05 -0.01 -2.66; O -2.30 -0.87 -1.04; O -0.81 2.42 -0.96; O -0.10 -2.20 1.82; O -2.30 1.16 1.29; O 1.83 2.46 0.33; O 2.77 0.14 -1.95; O 0.32 2.08 2.67; O 0.23 -2.63 -2.19; O 2.43 -0.01 2.49; Zn 0.11 3.46 0.43"}, "cell's_gap_eV": {"r²SCAN": 1.25, "HSE06": 2.35, "DD-PBE0": 3.3, "HISS": 3.25, "HSE06, relaxed": 2.42}, "calculated_static_permittivity_in_the_correction": 13.1, "charges": [{"charge": "+1", "starting_structures": "33, of which 3 shared their charge with a band, or had no bond to hold it", "it_is": "N bonded to an O", "bonds": ["O–N at 1.581 Å"], "its_anions": [{"atom": "O", "its_metals_(and_how_many_O_each_has)": "Ga at 1.90 Å (4 O), Zn at 2.11 Å (5 O), In at 2.26 Å (4 O)", "Bader_charge_e": -0.94}, {"atom": "N", "its_metals_(and_how_many_O_each_has)": "Ga at 2.01 Å (4 O), Zn at 2.02 Å (4 O), In at 2.16 Å (4 O)", "Bader_charge_e": -0.88}], "from_the_chosen_site_Å": 1.39, "film's_change": {"furthest_move": "Ga by 1.56 Å", "move_over_0.5_Å": "1 Ga, 4 O and 1 Zn", "bonds_broken": "2 In–O and 3 Zn–O", "bonds_made": "1 In–O, 1 Ga–O and 2 Zn–O"}, "atoms_within_3.5_Å_xyz": "O 0.00 0.58 0.54; N 0.00 -0.58 -0.54; In 0.64 -1.44 1.33; Ga -1.72 -0.11 -1.49; Zn 1.05 0.07 -2.14; Ga -1.63 1.19 1.31; Zn 0.18 2.42 -0.46; O -0.71 1.49 -1.95; O -2.70 0.44 0.03; O 2.11 2.13 0.23; O -0.56 -0.99 2.94; O 2.61 -0.90 1.70; O -1.21 2.98 0.87", "its_own_atoms'_wavenumbers_cm⁻¹": [725, 625, 515, 438, 382, 292], "highest_filled_Kohn–Sham_level,_where_it's_over_the_valence_edge_and_lies_at_the_defect,_from_the_conduction_edge_eV": {"HSE06": -2.11, "DD-PBE0": -3.05, "HISS": -2.98, "HSE06, relaxed": -2.07}, "formation_energy_eV": {"r²SCAN": 5.39, "HSE06": 5.58, "DD-PBE0": 6.03, "HISS": 6.25, "HSE06, relaxed": 5.62}, "of_which_the_images'_correction_in_r²SCAN_eV": 0.09, "to_add_for_a_free_energy_eV": {"against": "1 bar of N₂ and 0.2 bar of O₂"}}, {"charge": "0", "starting_structures": "7, of which 1 shared their charge with a band, or had no bond to hold it", "its_anions": [{"atom": "N", "its_metals_(and_how_many_O_each_has)": "Zn at 1.93 Å (4 O), Ga at 1.97 Å (4 O), In at 2.13 Å (4 O)", "Bader_charge_e": -1.11, "spin": 0.81}], "atoms_with_at_least_0.1_of_the_hole's_spin": [{"atom": "N", "its_metals_(and_how_many_O_each_has)": "Zn at 1.93 Å (4 O), Ga at 1.97 Å (4 O), In at 2.13 Å (4 O)", "Bader_charge_e": -1.11, "spin": 0.81, "is_the_defect's_own_atom": true}], "from_the_chosen_site_Å": 0.22, "film's_change": {"furthest_move": "Ga by 1.60 Å", "move_over_0.5_Å": "1 Ga", "bonds_broken": "1 Zn–O", "bonds_made": "1 Ga–O"}, "atoms_within_3.5_Å_xyz": "N 0.00 0.00 0.00; Zn 1.13 0.97 -1.22; Ga -1.76 0.63 -0.62; In 0.40 -0.39 2.06; O -0.84 2.26 -1.06; O -2.42 1.03 1.11; O -2.44 -1.13 -1.25; O 1.83 2.33 0.30; O -0.40 -0.30 -2.98; O -0.09 -2.45 1.88; Zn 0.07 3.27 0.32; O 0.30 1.92 2.65; O 2.70 -0.05 -2.09", "formation_energy_eV": {"r²SCAN": 4.46, "HSE06": 4.57, "DD-PBE0": 4.58, "HISS": 4.65, "HSE06, relaxed": 4.58}}, {"charge": "−1", "starting_structures": "25", "it_is": "a nitride ion", "its_anions": [{"atom": "N", "its_metals_(and_how_many_O_each_has)": "Ga at 1.88 Å (3 O), Zn at 1.98 Å (5 O), Ga at 2.00 Å (4 O), In at 2.12 Å (4 O)", "Bader_charge_e": -1.56}], "from_the_chosen_site_Å": 0.06, "film's_change": {"furthest_move": "O by 0.17 Å"}, "atoms_within_3.5_Å_xyz": "N 0.00 0.00 0.00; Ga -0.51 -1.27 -1.29; Zn 1.15 1.15 -1.12; Ga -1.72 0.93 -0.43; In 0.41 -0.24 2.07; O -0.05 -0.09 -2.73; O -2.34 -0.94 -1.13; O -0.78 2.51 -0.92; O -2.36 1.25 1.29; O 0.00 -2.33 1.99; O 1.88 2.50 0.43; O 2.84 0.10 -1.96; O 0.37 2.08 2.74; O 0.25 -2.68 -2.19", "its_own_atoms'_wavenumbers_cm⁻¹": [714, 559, 483], "highest_filled_Kohn–Sham_level,_where_it's_over_the_valence_edge_and_lies_at_the_defect,_from_the_conduction_edge_eV": {"HSE06": -1.77, "DD-PBE0": -2.7, "HISS": -2.58, "HSE06, relaxed": -1.85}, "formation_energy_eV": {"r²SCAN": 3.85, "HSE06": 3.57, "DD-PBE0": 3.19, "HISS": 3.34, "HSE06, relaxed": 3.54}, "of_which_the_images'_correction_in_r²SCAN_eV": 0.11, "to_add_for_a_free_energy_eV": {"against": "1 bar of N₂ and 0.2 bar of O₂", "100 °C": -0.04}}], "between_the_charges'_forms_in_r²SCAN_Å": {"+1 and 0": 1.2, "+1 and −1": 1.4, "0 and −1": 0.2}, "levels_from_the_conduction_edge_eV": {"(+1/−1)": {"r²SCAN": -0.77, "HSE06": -1.01, "DD-PBE0": -1.42, "HISS": -1.46, "HSE06, relaxed": -1.04}, "(+1/0)": {"r²SCAN": -0.94, "HSE06": -1.01, "DD-PBE0": -1.45, "HISS": -1.6, "HSE06, relaxed": -1.04}, "(0/−1)": {"r²SCAN": -0.61, "HSE06": -1.0, "DD-PBE0": -1.39, "HISS": -1.32, "HSE06, relaxed": -1.04}}, "those_levels_over_the_valence_edge_eV": {"(+1/−1)": {"r²SCAN": 0.48, "HSE06": 1.35, "DD-PBE0": 1.88, "HISS": 1.8, "HSE06, relaxed": 1.38}, "(+1/0)": {"r²SCAN": 0.31, "HSE06": 1.34, "DD-PBE0": 1.85, "HISS": 1.66, "HSE06, relaxed": 1.38}, "(0/−1)": {"r²SCAN": 0.64, "HSE06": 1.35, "DD-PBE0": 1.91, "HISS": 1.94, "HSE06, relaxed": 1.38}}, "correlation_energy_U,_the_second_electron's_level_less_the_first's_eV": {"r²SCAN": 0.33, "HSE06": 0.01, "DD-PBE0": 0.06, "HISS": 0.28, "HSE06, relaxed": 0.0}, "stablest_of_these_charges_at_the_conduction_edge,_before_any_hop": {"r²SCAN": "−1", "HSE06": "−1", "DD-PBE0": "−1", "HISS": "−1", "HSE06, relaxed": "−1"}, "those_methods_agree_on_it": true, "notes": ["At charge +1, the film doesn't go back once the defect is undone, but in r²SCAN stays 0.05 eV over where it began."], "note_on_the_runs": "A run of rough relaxations has up to four, with the time of all and the steps of the longest.", "run_times": ["rough r²SCAN relaxations of a search, in our DFT code, 38 runs (168 atoms): 58 to 3,349 s each on 4 vCPUs (AMD EPYC, Intel Xeon).", "relaxations with a learned potential, and not DFT, 2 runs (168 atoms): 7 s each on one shared H100.", "r²SCAN relaxation and single point, in our DFT code, 4 runs (168 atoms): 134 to 1,186 s each on 8 vCPUs (AMD EPYC, Intel Xeon).", "single points in HSE06, DD-PBE0, HISS, with the search for lower states, in our DFT code, 3 runs (168 atoms): 43 to 90 s each on one H100.", "HSE06 relaxation and single point, in our DFT code, 3 runs (168 atoms): 26 to 50 s each on one H100.", "r²SCAN force constants by finite differences, in our DFT code, 3 runs (168 atoms): 225 to 523 s each on 8 vCPUs (AMD EPYC).", "the molecule N₂ in each method, with its modes, in our DFT code (2 atoms): 578 s on 8 vCPUs (Intel Xeon).", "the molecule O₂ in each method, in our DFT code (2 atoms): 231 s on 8 vCPUs (AMD EPYC).", "rough r²SCAN relaxations of a search, in our DFT code (168 atoms): 43 s on 8 vCPUs (AMD EPYC).", "r²SCAN relaxation and single point, in our DFT code (168 atoms): 13 s on one H200.", "single points in HSE06, DD-PBE0, HISS, with the search for lower states, in our DFT code (168 atoms): 38 s on one H200.", "HSE06 relaxation and single point, in our DFT code (168 atoms): 26 s on one H200.", "single points in r²SCAN, HSE06, DD-PBE0, HISS, with the search for lower states, in our DFT code (168 atoms): 134 s on one H200.", "single points in HSE06, with the search for lower states, in our DFT code (168 atoms): 43 s on one H200."]}